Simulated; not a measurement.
{"formula": "Rb2TcOCl5", "space_group": "I4mm", "property": "spin–orbit splittings at the band edges", "method": {"name": "r²SCAN with spin–orbit coupling", "program": "dft", "known_error": "In our tests on 11 semiconductors with no atom heavier than tellurium, r²SCAN's split-off energies were typically 5% under the measured ones (in Carrier and Wei, arXiv:cond-mat/0403409), while its gaps are usually too narrow, and its spin splittings have had only one test against measurement (Sakano et al., arXiv:1205.3005)."}, "notes": ["The bands, and so the gap, were made self-consistent with spin–orbit coupling, with no atom moved.", "Coordinates of k are in the reciprocal axes of the conventional cell."], "caution": "The crystal's structure or ground state is in some doubt; see the notes after the results.", "values": {"r²SCAN_gap_without_the_coupling_eV": 0.78, "r²SCAN_gap_with_the_coupling_eV": 0.77, "valence_top_at": "zone-boundary point k = (0.5, 0.5, 0)", "conduction_bottom_at": "Γ", "valence_spin_splitting_meV": 0, "valence_spin_splitting_coefficient_α_eV_Å": "under 0.05", "conduction_spin_splitting_meV": 0, "conduction_spin_splitting_coefficient_α_eV_Å": "under 0.05"}, "structure": {"cell": {"a": 7.101, "c": 9.173}, "sites": [["Rb", "4b", 0, 0.5, 0], ["Tc", "2a", 0, 0, 0.227], ["O", "2a", 0, 0, 0.047], ["Cl", "2a", 0, 0, 0.4948], ["Cl", "8c", 0.237, 0.237, 0.2504]], "relaxed_in": "r²SCAN+rVV10", "starting_structure": "a calculated one from the Alexandria database"}, "ground_state": {"method": "r²SCAN+rVV10", "program": "dft", "energy_above_hull_meV_per_atom": 72, "magnetic_order": "none"}, "notes_on_the_results": {"notes": ["Without the coupling, neither edge is a threefold level that lies clear of the other bands, so no split-off energy is given.", "Spins at the valence edge: the band's two branches lie within 1 meV of each other. Near the zone-boundary point k = (0.5, 0.5, 0) they have no splitting that is linear in k, or one with a coefficient under 0.05 eV Å. The fit gives about 0.010, which is too small to be resolved here.", "Spins at the conduction edge: the band's two branches lie within 1 meV of each other. Near Γ they have no splitting that is linear in k, or one with a coefficient under 0.05 eV Å.", "The remaining notes are on the crystal's structure and ground state.", "At its size, the gap in r²SCAN+rVV10 is typically 20 to 40% too narrow, by our tests, and can be under half the real one."]}, "run_times": {"this_property": ["r²SCAN single point, 2 runs (9 atoms): 7 s (75 k-points) and 11 s (192 k-points) on 4 vCPUs (Intel Xeon).", "r²SCAN single point with band energies, 2 runs (9 atoms, 5×5×5 k-mesh): 7 s (bands at 4 k-points) and 39 s (bands at 59 k-points) on 4 vCPUs (Intel Xeon).", "r²SCAN+SOC single point with band energies (9 atoms, 75 k-points, with a search for the band edges over many further k-points): 21 s on 16 vCPUs (Intel Xeon).", "Together these used 9.9 vCPU-minutes."]}}